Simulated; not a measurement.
{"property": "charge levels of a point defect", "host": "zinc-blende ZnTe", "formula": "ZnTe", "space_group": "F-43m", "defect": "P on a site of Te", "symbol": "P_Te", "method": "The defects' values and the gaps are calculated by DFT, and not measured. The main ones are the hybrid HSE06's, with r²SCAN's beside them where those were obtained. The program is the DFT code (and for some runs version 0.2.0), a plane-wave PAW code, at 420 eV, with one mean-value k-point in each supercell. In every functional the cell is held at r²SCAN's lattice, and the host's sites and the distances between them are r²SCAN's. At each charge r²SCAN relaxed many starts in the small cell (sites, bonds made or broken, spins and random moves), and the best of those in the main cell. HSE06 then relaxed the best few at the charges that might be stable, with further starts where a carrier might settle on one atom. Charged cells have Kumagai and Oba's correction (Phys. Rev. B 89, 195205), by our own code, with the static permittivity. Band edges are the perfect crystal's in the same functional, a hybrid's from a coarse mesh plus r²SCAN's change to a fine one, and they aren't shifted to the measured gap. As a check of the size, r²SCAN's lowest structures were relaxed again in the large cell. There is no spin–orbit coupling, dispersion term or vibrational energy. Each run's spin is collinear and fixed. Open shells with no net spin were tried only on dangling bonds in a covalent crystal, or where some moments had turned over by themselves. Holes on separate anions were mostly tried only with parallel spins, so their net spin is undecided.", "known_error": "Against 60 measured levels of pairs, most of them in Si and none a deep one in an oxide, this method's HSE06 missed by 0.09 eV on average and by at most 0.42, so close levels or spins may be in the wrong order, and 14 of the 60 came out metastable or at or beyond a band's edge. Against 18 measured binding energies HSE06 missed by 0.21 eV on average and by at most 0.74, nearly always binding too strongly. Other functionals' values weren't checked against measurements. Levels in wide-gap oxides and nitrides are probably less sure, since they move with the share of exact exchange. The large cell moved about 95% of r²SCAN's levels and bindings by 0.09 eV or less, though it tends to move a layered host's further. Searching 61 defects again, with three times the random moves, found a lower state in HSE06 for 5 of them, by 0.2 to 0.5 eV, and at 7 of 183 stable charges.", "definitions": "Each charge has the lowest sites, shape and spin that were found for it, so a level may join states on unlike sites. Levels are thermodynamic. Stable charges, structures and unlabelled values are HSE06's. A level at or just beyond an edge is of a localised state, and may lie inside the real gap, above all where HSE06's is too narrow. Another functional's values are for the same charges, from its own valence band, and may lie outside its own gap. They're left out where no such state was obtained in it, or its lowest isn't counted. A state isn't counted if a carrier has over 30% of its weight spread on the far half of the atoms, so shallow, hydrogen-like levels are missing, and such a donor or acceptor shows as charged across the gap. Nor is one in which the host breaks down at an extreme charge, by joining its anions with more holes than the parts bring or by further atoms leaving their sites, though most that have a milder charge's shape do count, as do most pairs with v_O at +2. Such states weren't searched in full. A state's energy is its cell's less the perfect cell's, with its electrons exchanged at the valence band's top and no reservoir for its atoms. Its nearest atoms are in Å from its middle. An atom's moment is the spin in its share of the cell, which can be a neighbour's dangling bond's. A small v is a vacancy.", "notes_with_values_in_HSE06_unless_they_name_another_method": ["Some of these results are doubtful; see the notes after them."], "band_gap_eV": {"HSE06": 2.24, "r2SCAN": 1.79}, "stable_charges_in_HSE06": [-1], "charge_transition_levels": [], "states": [{"method": "HSE06", "charge": 3, "stable_for_fermi_levels_eV": null, "net_spin_μB": 0, "structure": "One P lies between the sites, with 1 Zn at 2.22 Å and 2 Te at 2.56 Å. A 4-fold site of Te is empty, 2.42 Å from the P.", "energy_eV": {"HSE06": 6231.376}, "of_which_Kumagai_Oba_correction_eV": 0.8}, {"method": "HSE06", "charge": 1, "stable_for_fermi_levels_eV": null, "net_spin_μB": 0, "structure": "One P lies between the sites, with 3 Zn at 2.32 to 2.40 Å and 1 Te at 2.57 Å. Of the host's other atoms, these have drawn apart: Zn–Te from 2.65 to 4.03 Å.", "energy_eV": {"HSE06": 6230.267}, "of_which_Kumagai_Oba_correction_eV": 0.054}, {"method": "HSE06", "charge": -1, "stable_for_fermi_levels_eV": [0.0, 2.24], "net_spin_μB": 0, "structure": "One P lies on a 4-fold site of Te, with 4 Zn at 2.33 Å.", "energy_eV": {"HSE06": 6229.96}, "of_which_Kumagai_Oba_correction_eV": 0.14, "nearest_atoms": ["P 0.00 0.00 0.00", "Zn 1.34 1.34 -1.34", "Zn -1.34 -1.34 -1.34", "Zn -1.34 1.34 1.35", "Zn 1.34 -1.34 1.35"]}], "search": {"charges_tried": [-3, -2, -1, 0, 1, 2, 3, 4, 5], "r2SCAN_relaxations_in_the_small_cell": 412, "r2SCAN_relaxations_in_the_main_cell": 27, "HSE06_relaxations": 9}, "host_crystal": {"lattice": "relaxed in r²SCAN", "primitive_cell_Å": ["3.0569 -3.0569 0.0000", "-3.0569 0.0000 -3.0569", "3.0569 3.0569 0.0000"], "atoms_Å": ["Zn 0.0000 0.0000 0.0000", "Te 1.5284 -1.5284 -1.5284"], "static_permittivity_in_r2SCAN_xx_yy_zz": [10.5, 10.5, 10.5], "supercells": {"small": {"atoms": 64, "nearest_image_Å": 12.2}, "main": {"atoms": 216, "nearest_image_Å": 18.3, "matrix": [[-3, -6, -3], [-3, 0, 3], [-3, 0, -3]], "k_point": [0.23, -0.23, -0.25]}, "large": {"atoms": 384, "nearest_image_Å": 24.5}}}, "notes_on_the_results": {"notes_with_values_in_HSE06_unless_they_name_another_method": ["For P_Te(0), 1 of 5 relaxations in HSE06 gave no result, so a lower state may be missing."]}, "run_times": ["search of many r²SCAN relaxations, four at a time, in the small cell, 9 runs (64 atoms): 825 to 2,482 s each on 16 vCPUs (AMD EPYC).", "r²SCAN relaxation, in the main cell, 27 runs: 6 to 31 s each on one H100.", "r²SCAN relaxation, in the main cell: 242 s on 16 vCPUs (AMD EPYC).", "HSE06 band edges, in the primitive cell (2 atoms): 12 s on 32 vCPUs (AMD EPYC).", "r²SCAN band edges, in the primitive cell, 2 runs (2 atoms): 6 to 27 s each on 32 vCPUs (AMD EPYC).", "HSE06 relaxation, in the main cell, 9 runs: 19 to 8,407 s each on one H100.", "HSE06 relaxation, in the main cell, which ended unfinished: 353 s on 16 vCPUs (AMD EPYC).", "HSE06 run in the DFT code that was repeated with more memory, which ended unfinished: 3,197 s on 60 vCPUs (AMD EPYC).", "r²SCAN relaxation, in the large cell, 3 runs: 12 to 19 s each on one H100."]}